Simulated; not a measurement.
{"formula": "NbVMo14", "space_group": "Cmmm", "property": "Bader charges", "method": {"name": "r²SCAN, with Bader's analysis of the density", "program": "our DFT code", "known_error": "In our tests on over 100 crystals, our DFT code's and VASP's mean charges of an element differed by 0.01 e in the median, and by about 0.3 e at most, in perchlorates, where our DFT code's match a calculation with all the electrons."}, "notes": ["Sites are numbered by element in the order of the structure's list, and are given only where an element's atoms differ by 0.05 e or more.", "A Bader charge is not an oxidation state: in a salt it's usually smaller, and in an alloy it also counts how the atoms share the space.", "Our own script averages the atoms' charges, and gives any maximum of the density on a bond between two like atoms of a non-metal or metalloid to those atoms.", "Electrons between the atoms, as in an electride, count as an atom's unless the density has a maximum there."], "structure": {"cell": {"a": 6.295, "b": 8.911, "c": 8.906}, "sites": [["Nb", "2a", 0, 0, 0], ["V", "2b", 0.5, 0, 0], ["Mo", "2c", 0.5, 0, 0.5], ["Mo", "2d", 0, 0, 0.5], ["Mo", "4e", 0.25, 0.25, 0], ["Mo", "4f", 0.25, 0.25, 0.5], ["Mo", "8n", 0, 0.2511, 0.2495], ["Mo", "8o", 0.2523, 0, 0.251]], "relaxed_in": "r²SCAN", "starting_structure": "a calculated one from the Alexandria database"}, "values": {"mean_charges_e": {"Nb": 0.65, "V": 0.74, "Mo": -0.1}, "charges_of_unlike_sites_e": {"Mo1": 0.02, "Mo2": 0.0, "Mo3": -0.28, "Mo4": -0.01, "Mo5": -0.05, "Mo6": -0.15}, "mean_basin_volumes_Å3": {"Nb": 14.1, "V": 11.1, "Mo": 16.0}}, "ground_state": {"method": "r²SCAN", "program": "our DFT code", "energy_above_hull_meV_per_atom": 5, "magnetic_order": "none"}, "run_times": {"this_property": ["Our DFT code, r²SCAN single point with Bader charges (16 atoms, 864 k-points): 43 s on 16 vCPUs (AMD EPYC)."]}}